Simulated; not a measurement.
{"formula": "Rb2TiCl5F", "space_group": "I4mm", "property": "relaxed structure and formation energy", "method": {"name": "r²SCAN+rVV10", "program": "dft"}, "notes": ["A learned potential took the relaxation's first steps, and DFT finished it. No distortion of lower symmetry was looked for, except any that an order of spins or orbitals brings, so the crystal may be unstable against one.", "The hull is built from a list of measured and predicted phases of these elements, in the same method. Most of those were relaxed by a learned potential and then loosely by DFT, which in a few left the potential's cell as it was.", "In our tests the cohesive energies of 22 transition metals missed by 0.4 eV per atom on average, and a compound carries its elements' errors in proportion.", "A label such as Cl1 counts that element's sites, in the structure's order.", "Our list of phases has no other structure of this formula, so none was compared.", "The gap of a halide in r²SCAN+rVV10 is typically 25 to 35% too narrow, by our tests."], "structure": {"cell": {"a": 6.95, "c": 9.604}, "sites": [["Rb", "4b", 0, 0.5, 0], ["Ti", "2a", 0, 0, 0.2464], ["Cl", "2a", 0, 0, 0.4921], ["Cl", "8c", 0.2399, 0.2399, 0.2495], ["F", "2a", 0, 0, 0.0571]], "relaxed_in": "r²SCAN+rVV10", "before_relaxation": {"source": "a calculated one from the Alexandria database", "space_group": "I4mm", "cell": {"a": 7.208, "c": 9.95}, "sites": [["Rb", "4b", 0, 0.5, 0], ["Ti", "2a", 0, 0, 0.2475], ["Cl", "2a", 0, 0, 0.4861], ["Cl", "8c", 0.233, 0.233, 0.2495], ["F", "2a", 0, 0, 0.0625]]}}, "values": {"formation_energy_eV_per_atom": -2.407, "energy_above_hull_meV_per_atom": 17, "cohesive_energy_eV_per_atom": 3.97, "band_gap_eV": 2.37, "gap_is_direct": false, "least_direct_gap_eV": 2.42, "density_g_per_cm3": 2.97, "volume_Å3_per_atom": 25.77, "magnetic_order": "none", "dimensions_of_bonding": 3, "is_polar": true, "nearest_neighbours_Å": {"Ti–F": 1.82, "Ti–Cl": 2.36, "Rb–Cl": 3.43}, "neighbours": {"Rb": "10 Cl (4 at 3.43, 4 at 3.44 and 2 at 3.48 Å) and 2 F at 3.52 Å [RbCl₁₀F₂ cuboctahedron]", "Ti": "1 F at 1.82 Å and 5 Cl at 2.36 Å [TiFCl₅ octahedron]", "Cl1": "1 Ti at 2.36 Å and 4 Rb at 3.48 Å", "Cl2": "1 Ti at 2.36 Å and 4 Rb (2 at 3.43 and 2 at 3.44 Å)", "F": "1 Ti at 1.82 Å and 4 Rb at 3.52 Å"}, "lowest_mixture_of_other_formulas": [{"formula": "Rb2TiCl6", "space_group": "Fm-3m", "share_of_atoms": 0.833, "formation_energy_eV_per_atom": -2.192, "structure_is_from": "the Materials Project"}, {"formula": "Rb2TiF6", "space_group": "P-3m1", "share_of_atoms": 0.167, "formation_energy_eV_per_atom": -3.584, "structure_is_by_analogy": true}], "energy_above_that_mixture_meV_per_atom": 17}, "notes_on_the_results": {"notes": ["The formation energy is relative to bcc Rb, ω-Ti (lower in r²SCAN+rVV10 than its usual form), Cl₂ molecules and F₂ molecules.", "No moments survive from a start with parallel spins.", "The band gap is indirect, from Γ to the zone-boundary point k = (0, 0, 1). The least direct gap lies at Γ. Here k is in the reciprocal axes of the conventional cell."], "on_the_method": {"known_error": "On compounds with a large volume per atom in our tests, it missed measured formation enthalpies by 0.06 eV per atom and volumes by 1.7% on average. Its competing phases and elements may have used any of our builds. Put on one zero, their energies agreed within 0.13 meV per atom in nine of ten, but about one magnetic run in fifty ended in another state."}}, "run_times": {"relaxation_and_ground_state": ["The learned potential PET-MAD, first guess at the structure, which DFT may not use (9 atoms): 11 s on 4 vCPUs (AMD EPYC).", "r²SCAN+rVV10 single point, 2 runs (9 atoms): 6 s (192 k-points) and 17 s (75 k-points, spin-polarised) on 4 vCPUs.", "r²SCAN+rVV10 relaxation (9 atoms, 75 k-points, 6 steps): 9 s on 4 vCPUs (AMD EPYC).", "r²SCAN+rVV10 single point with band energies, 2 runs (9 atoms, 75 k-points): 5 s (bands at 7 k-points) and 7 s (bands at 34 k-points) on 4 vCPUs (AMD EPYC).", "Together these used 3.7 vCPU-minutes."]}}